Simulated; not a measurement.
{"formula": "Be2Ge2AsP3", "space_group": "C2", "property": "point defect", "of": {"defect": "P on As's site"}, "method": {"name": "DD-RSH-CAM supercell at one k-point, with the atoms held where r²SCAN left them after a search in PBEsol, and corrected for its size", "program": "VASP 6.6.1, with our DFT code for the band gap and the permittivities, and pydefect 0.10.1 for the correction", "known_error": "This sort of defect wasn't checked systematically, but donors' levels deeper than 0.1 eV were 0.4 eV from measured ones on average, and anion vacancies' 0.2 eV."}, "notes": ["Charges from +2 to −2 were calculated, in a supercell of 48 atoms whose images lie 9.8 Å apart. There, at one mean-value k-point, away from Γ, VASP relaxed 15 defect structures with PBEsol, and then, with r²SCAN, the best at each charge that the defect held. A relaxation stops, often at its first step in the second functional, once it is predicted to gain under 4 meV more in the first or 8 meV in the second, and that gain is counted. One that runs out of steps may have up to 50 meV left. The size correction (after Kumagai and Oba) uses a static permittivity of 11.0 to 11.3 by axis.", "An electron that might trap itself beside it wasn't sought. Only the nearest neighbours are listed, so longer bonds may be left out."], "structure": {"cell": {"a": 11.739, "b": 5.235, "c": 5.241, "beta": 116.47}, "sites": [["Be", "4c", 0.1283, 0, 0.87], ["Ge", "4c", 0.1265, 0.513, 0.3815], ["As", "2a", 0, 0.2265, 0], ["P", "2b", 0, 0.7838, 0.5], ["P", "4c", 0.2499, 0.2571, 0.7739]], "relaxed_in": "r²SCAN", "starting_structure": "a calculated one from the Open Quantum Materials Database"}, "values": {"host_band_gap_eV": 1.52, "stable_charges": [0], "transition_levels": []}, "ground_state": {"method": "r²SCAN", "program": "our DFT code", "energy_above_hull_meV_per_atom": 4, "magnetic_order": "none"}, "notes_on_the_results": {"notes": ["VASP then ran DD-RSH-CAM on one of the defect's structures and on the perfect cell, with the atoms held. Those are the states that were stable in r²SCAN or might become so, and the hybrid hasn't tested any other charge. The valence-band top is the perfect cell's highest level, moved by r²SCAN's step from its k-point to the true top, and the gap of 1.5 eV is DD-RSH-CAM's by our DFT code. DD-RSH-CAM's share of exact exchange falls from 100% at short range to 10% at long range, which is the inverse of the crystal's electronic permittivity, and is half way between at 0.4 Å.", "The defect is neutral at every Fermi level, with no level found in the gap. No positive state was found to be stable in the gap. No negative state was found to be stable in the gap.", "Counting from the valence-band top, the study from r²SCAN's energies, in HSE06's gap of 1.5 eV, has no level in the gap.", "At a charge of 0, it has 2 Be at 2.18 Å and 2 Ge at 2.34 Å, where As had 2 Be at 2.25 Å and 2 Ge at 2.41 Å.", "The remaining notes are on the crystal's structure and ground state.", "At its size, the gap in r²SCAN is typically 20 to 40% too narrow, by our tests, and can be under half the real one."]}, "run_times": {"this_property": ["Our DFT code, r²SCAN DFPT permittivity and Born charges with their ground state (8 atoms, 147 k-points, 9×9×9 k-mesh for the density and further k-points of its own for the field's response): 2.5 min on 4 vCPUs (AMD EPYC 9R45).", "Our DFT code, RPA@r²SCAN dielectric matrix at one q-point with its ground state (8 atoms, 6 k-points, 1,294 empty bands, 150 eV screening cutoff): 21 s on 16 vCPUs (AMD EPYC).", "Our DFT code, DD-RSH-CAM single point (8 atoms, 5×5×5 k-mesh): 56 s on 16 vCPUs (AMD EPYC).", "Our DFT code, DD-RSH-CAM's screened stand-in single point with band energies (8 atoms, 5×5×5 k-mesh, bands at 3 k-points): 93 s on 16 vCPUs (AMD EPYC).", "Our DFT code, r²SCAN single point, 2 runs (8 atoms): 6 s (72 k-points) and 11 s (245 k-points) on 4 vCPUs (AMD EPYC).", "Our DFT code, HSE06 single point with band energies (8 atoms, 5×5×5 k-mesh, bands at 3 k-points): 60 s on 16 vCPUs (AMD EPYC).", "Our DFT code, r²SCAN single point with band energies (8 atoms, 128 k-points, bands at 4 k-points): 6 s on 4 vCPUs (AMD EPYC 9R45).", "Our DFT code, r²SCAN DFPT Γ-point phonons, permittivity and Born charges with their ground state (8 atoms, 147 k-points, 9×9×9 k-mesh for the density and further k-points of its own for the field's response): 51 s on 16 vCPUs (AMD EPYC).", "pydefect, finite-size charge corrections, 12 runs: 2 to 3 s each on 4 vCPUs (AMD EPYC), summing to 34 s.", "Its runs, timed or not, include those on the perfect crystal, and the semilocal search for the defect's structures."]}}